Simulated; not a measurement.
{"formula": "LaFeO3", "space_group": "Pnma", "property": "a magnetic insulator's quasiparticle gap, and each spin's band edges", "method": {"name": "spin-polarised G₀W₀, starting from the crystal as relaxed in r²SCAN+U (U = 2.5 eV on Fe)", "program": "VASP 6.6.1", "settings": {"start": "r²SCAN"}, "as_run": ["G₀W₀ from r²SCAN, by VASP, on its structure and magnetic order from r²SCAN+U, with the screening's full dependence on frequency and without spin–orbit coupling or phonons. The d orbitals of Fe are filled as in the ground state, but neither r²SCAN nor G₀W₀ has a U.", "The shifts are those of like states in PBEsol+U, at the edges' k-points and others near them in energy. They are found in a fixed potential, so any reordering of the d orbitals is left out."], "by_quantity": ["band gap, least direct gap: G₀W₀ from r²SCAN", "band gap: G₀W₀ from r²SCAN with spin–orbit coupling"], "spin_orbit_shift_from": {"band gap": "PBEsol+U"}, "in_general": "One step of many-body perturbation theory corrects each spin's band edges, in the ground state's magnetic order. Multiplets and phonons are left out, as is spin–orbit coupling unless named. Against 15 magnets' measured, mostly optical gaps, G₀W₀ from r²SCAN missed by 0.35 eV on average. From HSE06 it was near for Mn²⁺, and otherwise 0.8–1.8 eV too wide. In one more, nearly gapless in r²SCAN, both were far too narrow. VASP calculates every self-energy. Our own scripts extrapolate its results in mesh and basis, carry the basis's effect from state to state by a fit, interpolate between k-points, and add spin–orbit shifts from r²SCAN+U, or else PBEsol+U.", "caveats": ["In tests on several magnets, a second GW code with other pseudopotentials gave gaps up to 0.6 eV wider or narrower, which the stated numerical error doesn't cover."]}, "notes": ["G₀W₀ from r²SCAN, by VASP, on its structure and magnetic order from r²SCAN+U, with the screening's full dependence on frequency and without spin–orbit coupling or phonons. The d orbitals of Fe are filled as in the ground state, but neither r²SCAN nor G₀W₀ has a U."], "structure": {"cell": {"a": 5.588, "b": 7.869, "c": 5.557}, "sites": [["La", "4c", 0.0328, 0.25, 0.4928], ["Fe", "4a", 0, 0, 0], ["O", "4c", 0.4838, 0.25, 0.5769], ["O", "8d", 0.2154, 0.541, 0.716]], "relaxed_in": "r²SCAN+U (U = 2.5 eV on Fe)", "starting_structure": "a measured one from the Crystallography Open Database"}, "values": {"band_gap_by_G₀W₀_from_r²SCAN_in_eV": 2.84, "least_direct_gap_within_one_spin_by_G₀W₀_from_r²SCAN_in_eV": 2.86, "splitting_of_the_conduction_edge_between_the_spins_by_G₀W₀_from_r²SCAN_in_eV": 0, "splitting_of_the_valence_edge_between_the_spins_by_G₀W₀_from_r²SCAN_in_eV": 0, "edges_in_opposite_spins_by_G₀W₀_from_r²SCAN": false, "band_gap_of_the_r²SCAN_run_from_which_G₀W₀_starts_in_eV": 1.74, "margin_from_the_conduction_edge_up_to_the_lowest_empty_d_level_by_G₀W₀_from_r²SCAN_in_eV": 0, "band_gap_by_G₀W₀_from_r²SCAN_with_spin–orbit_coupling_in_eV": 2.83, "splitting_of_the_conduction_edge_between_the_spins_by_G₀W₀_from_r²SCAN_with_spin–orbit_coupling_in_eV": 0, "margin_from_the_conduction_edge_up_to_the_lowest_empty_d_level_by_G₀W₀_from_r²SCAN_with_spin–orbit_coupling_in_eV": 0}, "notes_on_the_results": {"notes": ["Band gap by G₀W₀: 2.84 eV, indirect, from the zone-boundary point k = (0, 0.5, 0.5) to Γ. The least direct gap is 2.86 eV, at the zone-boundary point k = (0, 0.5, 0.5). Other k-points, in another valley or along a flat band, lie so near an edge in energy that whether the gap is direct is too close to tell. Here k is in the reciprocal axes of the conventional cell.", "By their charge within the atoms' spheres, the states at the top are 51% O p and 34% Fe d, and those at the bottom 80% Fe d. In these runs r²SCAN's own gap is 1.74 eV. The electrons' permittivity ε∞, in the RPA on r²SCAN's orbitals, is 6.5 on the finest mesh, and 5.0 on the one before. The quasiparticles' weights Z are 0.72 at the top and 0.66 at the bottom.", "Convergence: meshes of 2 and 8 k-points, with the screening and the empty bands cut off at 100 eV, put the two edge states 3.20 eV apart. Extrapolating the mesh changes that by −0.02 eV, and extrapolating the basis by −0.34 eV. These steps are numerical, and only their sum is G₀W₀'s gap. The basis's effect was found on a coarse mesh, with cutoffs of up to 340 eV, and carried to these states by a fit on their orbitals. The gap's numerical error is about ±0.18 eV, mostly from the basis.", "With spin–orbit coupling and the spins along c, the gap is 2.83 eV. The shifts are those of like states in PBEsol+U, at the edges' k-points and others near them in energy. They are found in a fixed potential, so any reordering of the d orbitals is left out. Self-consistent r²SCAN+U was tried first, but didn't finish, or didn't reach this state or find its like levels."], "on_the_method": {"caveats": ["The gap's numerical error is about ±0.18 eV, mostly from the basis."], "uncertainty_of_the_calculation": {"band gap": "0.18 eV"}}}, "run_times": {"this_calculation": ["VASP, G₀W₀@r²SCAN quasiparticle energies with ground states in r²SCAN+U and r²SCAN, 2 runs (20 atoms, 640 bands, 100 eV screening cutoff, spin-polarised): 6.7 min (2 k-points) and 31 min (2×2×2 k-mesh) on 16 vCPUs (Intel Xeon).", "VASP, G₀W₀@r²SCAN quasiparticle energies with ground states in r²SCAN+U and r²SCAN, 2 runs (20 atoms, 2 k-points, spin-polarised): 46 min (2,432 bands, 260 eV screening cutoff) and 1.7 h (3,584 bands, 340 eV screening cutoff) on 32 vCPUs (Intel Xeon).", "VASP, r²SCAN+U band energies with and without spin–orbit coupling, including ground states in r²SCAN+U and r²SCAN, with its SCF unconverged (20 atoms, 2 k-points, spin-polarised): 30 min on 16 vCPUs (AMD EPYC).", "VASP, PBEsol+U band energies with and without spin–orbit coupling, including ground states in r²SCAN+U, r²SCAN and PBEsol+U (20 atoms, 2 k-points, spin-polarised): 7.1 min on 16 vCPUs (AMD EPYC).", "Together these used 98 vCPU-hours."]}}